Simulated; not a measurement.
{"series": "Mn in place of Si at the grain boundaries of NiSi2 (fluorite)", "what_changes": "the boundary", "about": "These values are gathered from the members' own records, and the series may have further members that aren't given here. A pair of members is compared in the methods that have both. The methods disagree on it if two put it in opposite orders, each by more than any stated margin, and it's otherwise too close to tell if one is within that margin. Signs are counted likewise. A percentage is null where the mean size is within the margin. Agreement between methods doesn't show that they're right.", "quantities": [{"quantity": "segregation energy, in eV: the guest's lowest form at the boundary less its lowest in the bulk, so negative where it's bound", "methods_and_checks": ["r²SCAN relaxations, from a learned potential's search, with the other methods as single points on those structures, scaled to their own lattices. They're at 0 K, with one guest in a small periodic cell. A guest is kept to its named sort of site, in the bulk too, though it may prefer another. In our tests on 6 cases in conducting compounds, twice the area moved the lowest segregation energy by 0.03 eV on average (3% of the mean size, and at most 0.05 eV), and the change in the work of separation by 0.02 eV on average (2% of the mean size, and at most 0.03 eV). Harder searches on other potentials found a form over 0.05 eV lower, in the bulk or at the boundary, in 1 of 20 random cases, and on the faces in 1 of 20. The wider cells were of NiAl, RuAl and TiN, the searches were in those, ZrN and TaN, and neither had a silicide or an antisite. Too few measurements could be compared to pass or fail our segregation energies in conducting compounds. Against the only one, a loosely measured free energy in NiAl, r²SCAN bound the guest too strongly, by 438% of the measured size."], "members": [{"member": "Σ11 (113)[1-10] symmetric tilt boundary", "r²SCAN": -0.43, "PBEsol": -0.51, "RPBE": -0.51}, {"member": "Σ5 (310)[001] symmetric tilt boundary", "PBEsol": 0.06}, {"member": "Σ5 (210)[001] symmetric tilt boundary", "r²SCAN": -0.01}]}, {"quantity": "change in the ideal work of separation, in eV for each guest, when the boundary is parted into two free faces, with the guest in its lowest form on or just under either face", "methods_and_checks": ["r²SCAN relaxations, from a learned potential's search, with the other methods as single points on those structures, scaled to their own lattices. They're at 0 K, with one guest in a small periodic cell. A guest is kept to its named sort of site, in the bulk too, though it may prefer another. In our tests on 6 cases in conducting compounds, twice the area moved the lowest segregation energy by 0.03 eV on average (3% of the mean size, and at most 0.05 eV), and the change in the work of separation by 0.02 eV on average (2% of the mean size, and at most 0.03 eV). Harder searches on other potentials found a form over 0.05 eV lower, in the bulk or at the boundary, in 1 of 20 random cases, and on the faces in 1 of 20. The wider cells were of NiAl, RuAl and TiN, the searches were in those, ZrN and TaN, and neither had a silicide or an antisite. Too few measurements could be compared to pass or fail our changes to cohesion in conducting compounds. r²SCAN had the right sign for 0 of 2 guests that mechanical tests find to strengthen NiAl's boundaries, or for 2 of 2 with the guest left where the cut finds it. No other compound was checked."], "members": [{"member": "Σ11 (113)[1-10] symmetric tilt boundary", "r²SCAN": 1.11, "PBEsol": 0.91, "RPBE": 0.83}, {"member": "Σ5 (310)[001] symmetric tilt boundary", "note": "A form that counts on the faces moves three or more of the host's atoms by over 0.6 Å in this narrow cell, so its energy may depend on the coverage. Relaxed again without the guest, the host of the form that the cut leaves ends in another form, 0.23 eV below the clean parted cell in r²SCAN. The guest's energies there count from that host. If it takes that form only once the guest has gone, they're too high by as much. So its faces are metastable, and the value of a guest that disturbs them is unsure by up to about 0.9 eV. "}, {"member": "Σ5 (210)[001] symmetric tilt boundary", "r²SCAN": 0.33}]}]}